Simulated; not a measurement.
{"material": "amorphous Hf₈₄Nb₁₆ oxide", "family": "optical oxide films and glasses", "design": {"base": "Hf", "second": "Nb", "second_percent": 16, "third": null, "third_percent": 0, "fourth": null, "fourth_percent": 0}, "nominal_atomic_percent": {"Hf": 27.27, "Nb": 5.19, "O": 67.53}, "method": "One cell of this glass, which learned potentials quenched from the melt and DFT then relaxed. One cell's values scatter about the glass's. Springs kept the hot anions from pairing. So fast a quench leaves more disorder than a real glass has, and the composition may really crystallise or unmix. VASP then calculated the cells in r²SCAN+rVV10 at one k-point, without spin. A cell counts as relaxed if no force is over 0.15 eV/Å. A learned potential proposes how the ions follow a strain or a field, and directions in which it slides are pinned. That can leave one cell's modulus a fifth too high. The moduli are Voigt's averages, an upper bound. Neighbours are counted within 1.32 times the cation's usual distance to its three nearest anions, and their means are over the cations. The mean bond length averages each kind of bond's median. The formation energy is from the elements' crystals and molecules, whose runs had their own cutoff and k-meshes, with no correction. The electrons' responses are plain r²SCAN's. The spectrum is of independent electrons on a finer mesh, with the empty bands raised by HSE06's shift. Tauc's line is fitted where α is 30,000 to 200,000 per cm, and no gap is given where it ends well below the cells' lowest transitions. The index is at 633 nm, from ε∞ in a finite field, with that spectrum's dispersion.", "check_against_measurements": {"summary": "Against measurements on dense films and bulk glasses of oxides and oxynitrides, this method's mean error, and its root-mean-square error in a change, were: density 1% low and 5% (45 cases); Young's modulus 18% low and 21% (29 cases); index 1% high and 3% (34 cases); dielectric constant κ 3% low and 37% (76 cases); Tauc gap 13% low and 23% (31 cases, and 1 with no value). Over amorphous materials of all sorts, they were 1% high and 2% for 50 bond lengths, and 1% high and 13% for 53 coordination numbers. No formation energy or thermal conductivity was compared.", "properties": {"density": {"bar": "met", "least_change_taken_as_resolved": "12%"}, "Young's modulus": {"bar": "missed, with an error in a change of 21% (23% among films), against a bar of 11% and 64% for predicting no change", "least_change_taken_as_resolved": "26%"}, "refractive index": {"bar": "missed, with an error in a change of 4.1% among films, against a bar of 3.5% and 19% for predicting no change", "least_change_taken_as_resolved": "7%"}, "dielectric constant κ": {"bar": "missed, with an error in a change of 37% (45% among films), against a bar of 15% and 90% for predicting no change", "least_change_taken_as_resolved": "57%"}, "Tauc gap": {"bar": "missed, with an error in a change of 23%, against a bar of 9% and 39% for predicting no change", "least_change_taken_as_resolved": "26%"}, "mean bond length": {"bar": "missed, with an error in a change of 2.7% among films, against a bar of 2% and 22% for predicting no change", "least_change_taken_as_resolved": "4%"}, "mean coordination number": {"bar": "missed, with an error in a change of 13% (15% among films), against a bar of 10% and 69% for predicting no change", "least_change_taken_as_resolved": "17%"}}}, "atoms_in_the_cell": {"Hf": 27, "Nb": 6, "O": 69}, "density_g_per_cm3": 8.383, "youngs_modulus_gpa": 116.948, "mean_coordination": 6.242, "mean_bond_length_angstrom": 2.087, "formation_energy_ev_per_atom": -3.532, "bulk_modulus_gpa": 86.167, "shear_modulus_gpa": 45.905, "failures": [], "structure_from_the_learned_potential": {"cubic_cell_side_angstrom": 10.931, "positions_angstrom": {"Hf": [[0.699, 0.344, 5.946], [7.345, 3.594, 5.216], [0.391, 8.593, 3.933], [10.61, 10.534, 1.094], [7.222, 6.297, 7.997], [10.377, 5.348, 10.49], [8.757, 0.365, 3.961], [4.276, 7.691, 5.565], [9.902, 5.475, 3.411], [7.175, 6.749, 4.709], [1.886, 5.605, 4.854], [5.95, 9.287, 2.562], [0.316, 1.087, 9.084], [3.833, 9.694, 0.167], [2.628, 0.248, 3.178], [5.779, 6.483, 0.25], [9.123, 9.182, 6.938], [7.083, 9.273, 10.338], [8.4, 3.442, 9.16], [3.488, 6.387, 8.431], [9.209, 7.834, 1.551], [4.533, 4.909, 2.915], [5.115, 3.101, 8.304], [1.468, 3.863, 8.375], [8.151, 0.904, 7.65], [7.575, 3.518, 2.019], [2.583, 7.486, 2.117]], "Nb": [[10.611, 3.328, 5.681], [4.655, 1.978, 0.943], [4.227, 2.349, 5.022], [0.857, 8.26, 9.448], [3.546, 10.767, 7.603], [0.156, 2.641, 1.745]], "O": [[10.569, 7.403, 10.699], [10.467, 1.558, 4.839], [2.495, 1.342, 5.141], [5.147, 8.338, 10.434], [9.789, 9.468, 2.743], [4.079, 1.554, 7.134], [8.432, 3.698, 0.137], [1.69, 10.784, 7.694], [6.54, 4.501, 8.692], [4.453, 5.746, 10.015], [2.387, 8.248, 0.238], [9.798, 1.039, 2.234], [5.749, 2.865, 6.253], [9.6, 3.593, 2.541], [1.529, 1.851, 2.676], [3.874, 9.348, 2.365], [4.62, 2.47, 10.115], [5.68, 3.44, 3.84], [10.139, 0.028, 7.499], [9.288, 5.848, 1.35], [4.163, 10.573, 9.295], [0.184, 6.707, 4.793], [3.326, 0.573, 1.065], [6.818, 1.972, 8.65], [1.274, 9.858, 2.158], [3.348, 3.942, 4.708], [1.96, 2.178, 9.247], [0.506, 2.214, 7.149], [6.453, 2.019, 1.391], [7.972, 7.612, 6.488], [1.66, 10.057, 4.637], [0.591, 4.193, 0.799], [8.027, 10.79, 5.906], [9.324, 4.628, 5.291], [4.458, 1.107, 3.575], [8.678, 2.725, 6.74], [7.002, 5.357, 6.185], [5.99, 8.421, 4.426], [7.099, 8.004, 1.447], [2.564, 5.578, 2.867], [4.153, 9.583, 6.332], [10.553, 3.673, 9.237], [0.541, 4.126, 4.074], [8.946, 9.521, 0.284], [10.584, 8.285, 8.033], [7.744, 9.893, 8.493], [7.268, 7.286, 9.829], [0.98, 4.543, 6.489], [7.699, 5.019, 3.595], [2.572, 7.731, 4.195], [3.464, 4.326, 8.003], [4.504, 6.823, 1.812], [2.9, 6.456, 6.397], [6.137, 4.877, 1.461], [7.189, 10.594, 3.109], [0.214, 1.429, 0.235], [0.392, 7.271, 2.32], [5.19, 7.064, 7.434], [5.835, 10.354, 0.682], [3.826, 3.369, 1.742], [0.559, 10.08, 10.056], [10.232, 9.676, 5.297], [8.918, 5.477, 8.861], [1.33, 5.811, 9.273], [5.126, 6.144, 4.476], [8.816, 7.282, 3.591], [9.242, 1.523, 9.252], [7.958, 2.196, 3.896], [2.518, 8.199, 8.563]]}}, "structure_relaxed_by_dft": {"cubic_cell_side_angstrom": 10.868, "positions_angstrom": {"Hf": [[0.734, 0.331, 5.914], [7.296, 3.586, 5.193], [0.366, 8.52, 3.913], [10.54, 10.474, 1.039], [7.073, 6.297, 7.948], [10.047, 5.306, 10.539], [8.743, 0.382, 3.917], [4.224, 7.662, 5.467], [9.853, 5.49, 3.436], [7.111, 6.735, 4.68], [1.884, 5.537, 4.872], [5.828, 9.36, 2.544], [0.37, 1.007, 9.035], [3.624, 9.603, 0.081], [2.612, 0.197, 3.102], [5.793, 6.468, 0.323], [9.108, 9.092, 6.914], [6.949, 9.321, 10.279], [8.349, 3.443, 8.988], [3.494, 6.43, 8.377], [9.074, 7.841, 1.566], [4.48, 4.792, 2.886], [5.058, 3.038, 8.252], [1.47, 3.857, 8.369], [8.126, 0.864, 7.617], [7.607, 3.544, 1.991], [2.525, 7.347, 2.104]], "Nb": [[10.533, 3.316, 5.695], [4.76, 1.785, 0.918], [4.232, 2.255, 4.986], [0.911, 8.018, 9.394], [3.585, 10.601, 7.588], [0.204, 2.652, 1.711]], "O": [[10.385, 7.356, 10.666], [10.418, 1.551, 4.844], [2.496, 1.303, 5.079], [5.077, 8.327, 10.596], [9.715, 9.452, 2.726], [4.038, 1.483, 7.089], [8.481, 3.788, 0.07], [1.728, 10.736, 7.66], [6.496, 4.433, 8.562], [4.594, 5.771, 9.867], [2.266, 8.047, 0.231], [9.779, 1.085, 2.199], [5.738, 2.777, 6.236], [9.614, 3.634, 2.508], [1.559, 1.855, 2.65], [3.754, 9.218, 2.285], [4.63, 2.353, 10.064], [5.652, 3.349, 3.837], [10.106, 0.003, 7.463], [9.004, 5.839, 1.415], [4.4, 10.45, 9.214], [0.191, 6.661, 4.818], [3.226, 0.518, 1.01], [6.8, 1.936, 8.618], [1.229, 9.729, 2.115], [3.344, 3.86, 4.737], [1.971, 2.174, 9.216], [0.545, 2.205, 7.14], [6.576, 2.024, 1.304], [7.907, 7.571, 6.466], [1.653, 9.974, 4.582], [0.575, 4.222, 0.718], [8.016, 10.746, 5.852], [9.266, 4.656, 5.3], [4.486, 0.939, 3.518], [8.644, 2.755, 6.74], [6.897, 5.337, 6.142], [5.911, 8.389, 4.35], [6.986, 8.04, 1.496], [2.504, 5.447, 2.876], [4.145, 9.564, 6.187], [10.478, 3.82, 9.124], [0.533, 4.088, 4.093], [8.802, 9.539, 0.292], [10.603, 8.204, 7.965], [7.712, 9.834, 8.437], [7.173, 7.354, 9.777], [0.969, 4.532, 6.493], [7.643, 5.005, 3.596], [2.525, 7.641, 4.163], [3.462, 4.333, 8.001], [4.397, 6.657, 1.779], [2.875, 6.454, 6.395], [6.118, 4.838, 1.48], [7.158, 10.586, 3.078], [0.235, 1.421, 0.211], [0.281, 7.129, 2.339], [5.165, 7.128, 7.339], [5.662, 10.47, 0.708], [3.92, 3.171, 1.76], [0.609, 9.957, 10.023], [10.191, 9.603, 5.284], [8.778, 5.524, 8.809], [1.453, 6.03, 9.116], [5.061, 6.092, 4.421], [8.766, 7.303, 3.631], [9.254, 1.565, 9.171], [7.986, 2.237, 3.857], [2.674, 8.377, 8.607]]}}, "run_times": ["melt and quench on the learned potential PET-MAD-S 1.6 (with VASP's single points, to correct its pressure), 6 runs (98 to 102 atoms): 9,328 to 10,134 s each on 4 vCPUs (AMD EPYC).", "r²SCAN+rVV10 relaxation in VASP, 6 runs (98 to 102 atoms): 496 to 1,177 s each on 16 vCPUs (AMD EPYC).", "r²SCAN response to a field in VASP, 4 runs (98 to 102 atoms): 1,554 to 3,325 s each on 16 vCPUs (AMD EPYC).", "r²SCAN+rVV10 force constants in VASP, 4 runs (98 to 102 atoms): 588 to 1,152 s each on 16 vCPUs (AMD EPYC).", "r²SCAN+rVV10 elastic constants in VASP, 6 runs (98 to 102 atoms): 1,010 to 1,857 s each on 16 vCPUs (AMD EPYC, Intel Xeon).", "HSE06 levels in VASP, 4 runs (98 to 102 atoms): 216 to 366 s each on 16 vCPUs (AMD EPYC, Intel Xeon).", "r²SCAN optical spectrum in VASP, 4 runs (98 to 102 atoms): 672 to 1,211 s each on 16 vCPUs (AMD EPYC, Intel Xeon)."]}